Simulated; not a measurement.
{"stack_from_the_bottom_up": "MoSi2(110) | 4 atomic planes of Mo(110) | MoSi2(110)", "subject": "The electrical resistance and the adhesion of a thin crystalline layer between two conductors, as at the floor of a via in a chip's wiring.", "series": ["Conductors on both sides of 4 atomic planes of Mo(110) (what changes is the conductor, and with it the match of the lattices)", "Liners between two crystals of MoSi2(110) (what changes is the liner, which is one sheet, a film of about 1 nm, or a few such films)"], "method": {"structure": "Plane-wave PAW r²SCAN in our DFT code, at 0 K, with a smooth cutoff centred on 450 eV and no spin–orbit coupling. The slab has 160 atoms and 71 Å², with vacuum beyond it and a dipole correction. Its crystals share one plane lattice, at which each bulk was relaxed along the normal. Each lead's outer planes keep that bulk's spacing, and the upper ones move as one block. The rest was relaxed with 12 k-points in the plane and 0.2 eV of Gaussian smearing, without spin.", "search": "The learned potentials PET-MAD-XS and PET-MAD proposed forms, in 360 relaxations and short anneals. Those varied each crystal's translation and twin, and the number of each lead's atoms at its face (by whole formula units), which come from or go to its bulk. 2 of 2 independent searches ended within 0.01 J/m² of PET-MAD's lowest. r²SCAN relaxed 3 forms, and the lowest that kept both leads' crystals whole is given, whose start PET-MAD had put 0.04 J/m² over its own. The faces, their terminations and orientation, and the repeat were chosen, and not searched. The interfaces were kept sharp, so mixing and reaction weren't tried.", "resistance": "Landauer transmission at zero bias between two semi-infinite perfect crystals, from plane-wave PAW DFT in our DFT code, in r²SCAN, PBEsol and LAK (the meta-GGA of Lebeda, Aschebrock and Kümmel), all on one structure. The junction's potential comes from a slab of 280 atoms, with about 15 Å or more of each crystal, k-points that span 38 Å or more, a Gaussian smearing of 0.1 eV and no search for lower electronic states. Each crystal's potential comes from a bulk run of its own. The plane waves fade out smoothly around 450 eV in r²SCAN, 300 eV in PBEsol and 570 eV in LAK. The conductance per area, G, is averaged over the electrons' energies at 300 K, with the atoms at rest, and is summed over 2,289 inequivalent k-points in r²SCAN, which the program refined. With G₁ and G₂ the perfect crystals' ballistic conductances, the specific resistance is 1/G − (1/G₁ + 1/G₂)/2, a formula that takes the arriving electrons' directions to be randomised. 1 fΩ m² is 10⁻¹⁵ Ω m².", "adhesion": "The work of adhesion parts two materials. A bare lead is left with a perfect, pure face, for which any atoms come from or go to its bulk, and a film stays on its other side. The stack has the same layers from both ends, so only its upper side was parted. Each half keeps the stack's plane lattice, and was shaken and relaxed by r²SCAN, with no search for reconstructions. The energies are single points with 26 k-points and 0.15 eV of smearing, extrapolated to none, each with a search for lower electronic states, which tries other magnetic orders in r²SCAN only. PBEsol and RPBE use r²SCAN's structures, scaled evenly to their own mean volume of the two leads."}, "checks_and_errors": {"resistance": "This method missed its lab check. On sharp joins of 27 pairs of elemental metals, the main method differed from the resistances measured in cold, mostly sputtered multilayers by a factor of 1.8 on average, with 16 too high, and several off by over threefold. A magnet counted by a quarter of the sum of its two spins' resistances. Without the 4 pairs that mix most in those samples the mean factor was 1.6. Where two pairs' measurements differ by over 75%, it ordered them rightly 83% of the time. Through a layer of h-BN it was many orders of magnitude under the one measurement, whose transferred sheet may not have been in clean contact. We found no usable measurement for a conducting liner, a residue or a compound's join. As a second code, SIESTA with TBtrans repeated 88 of our smaller junctions in PBEsol, on the same structures and by the same formula. Of those, 53 had a liner or residue, and 81 were drawn at random. It gave no result on 2 more. It hadn't finished 2 more. Our DFT code's whole resistance differed from SIESTA's by a median 1.9%, and by at most 17%.", "adhesion": "Works of adhesion missed our lab check, on 12 similar pairs, nearly all with Cu. Clean cells at 0 K differed from the measurements, most of which were made hot, by 99% of their size on average (10 too high).", "our_tests_of_these_stacks": "In 12 stacks, longer leads with refined k-points moved the resistance by under 4%, but by 9% through graphene. In eight, denser k-points moved the work by under 1%. Relaxing 4 Å more of each lead moved the work by up to 3%, and the resistance by up to 4% in six joins and by 5, 9 and 21% through three crystalline films. In 11 such stacks drawn at random, a search of twice the effort from another seed found a form over 0.01 J/m² lower once, by 0.08 J/m². The match matters more: Mo(001) | TiN(001) | Mo(001) had about three times the resistance and twice the adhesion with Mo[100] along TiN[110], atom for atom, as with their cube axes aligned, at 8:9 cells. ", "limits": "The film has no vacancies or grain boundaries, and its atoms are at rest, so it lacks a real film's own resistivity, and its resistance needn't rise with its thickness. A real liner is often amorphous, off its formula or oxidised. A small repeat has no widely spaced misfit dislocations, and fixes the crystals' orientation and strain."}, "layers_in_r²SCAN": {"lower MoSi2": {"crystal": "C11b", "surface_cells": 4, "principal_strains_in_the_plane_percent": [0.2, -0.5], "strain_along_the_normal_percent": 0.1}, "Mo": {"crystal": "bcc", "surface_cells": 10, "principal_strains_in_the_plane_percent": [0.9, -0.3], "height_from_its_lowest_atom_to_its_highest_A": 6.9, "mean_and_largest_distance_of_an_atom_from_its_crystal's_site_A": [0.08, 0.14], "least_angle_between_its_closest_rows_and_those_of_the_crystal_below_deg": 4}, "upper MoSi2": {"crystal": "C11b", "surface_cells": 4, "principal_strains_in_the_plane_percent": [0.2, -0.5], "strain_along_the_normal_percent": 0.1, "least_angle_between_its_closest_rows_and_those_of_the_crystal_below_deg": 4}, "atoms_added_to_the_lower_and_the_upper_lead's_perfect_face": [0, 0]}, "resistance": {"by_method": {"r²SCAN": {"specific_resistance_fOhm_m2": 20.2, "conductance_per_fOhm_m2": 0.03443, "perfect_crystal's_ballistic_conductance_per_fOhm_m2": 0.113, "percent_of_channels_reflected": 69.5, "program's_estimate_of_the_k_sum's_error_in_the_conductance_percent": 0.9}, "PBEsol": {"specific_resistance_fOhm_m2": 18.7, "conductance_per_fOhm_m2": 0.03703, "perfect_crystal's_ballistic_conductance_per_fOhm_m2": 0.12, "percent_of_channels_reflected": 69.2, "change_in_the_resistance_on_every_other_k_point_percent": 2.2}, "LAK": {"specific_resistance_fOhm_m2": 22.2, "conductance_per_fOhm_m2": 0.03139, "perfect_crystal's_ballistic_conductance_per_fOhm_m2": 0.104, "percent_of_channels_reflected": 69.8, "program's_estimate_of_the_k_sum's_error_in_the_conductance_percent": 0.8}}, "range_across_methods_as_percent_of_their_mean": 17.4, "what_it_adds_to_a_via_of_10_by_10_nm_in_r²SCAN_ohm": 202}, "adhesion": {"Mo | upper MoSi2": {"work_of_adhesion_J_m2": {"r²SCAN": 4.3, "PBEsol": 4.59, "RPBE": 3.75}, "work_functions_of_the_parted_faces_in_r²SCAN_eV": {"lower half": 4.55, "upper half": 4.12}}}, "other_low_forms": [{"r²SCAN_energy_over_the_given_form_J_m2": 0.007, "r²SCAN_specific_resistance_fOhm_m2": 21.3, "doubts": ["Some of these results are doubtful; see the notes after them."], "notes_on_the_results": {"doubts": ["In r²SCAN: a crystal has few channels. "]}}], "with_copper_for_comparison": {"Cu(111) | 4 atomic planes of Mo(110) | Cu(111)": {"specific_resistance_fOhm_m2": {"r²SCAN": 1.44, "PBEsol": 1.34, "LAK": 1.55}, "work_of_adhesion_J_m2": {"r²SCAN": 3.59, "PBEsol": 3.83, "RPBE": 2.86}}}, "bonds_and_charges_in_r²SCAN": {"lower MoSi2 | Mo": {"spacing_of_the_two_first_layers_A": 2.31, "their_ranges_of_heights_A": [0.18, 0.17], "pairs_of_the_two_materials": {"Si-Mo": {"shortest_A": 2.59, "within_3.07_A": {"per_nm2": 28.3, "mean_A": 2.74}}, "Mo-Mo": {"shortest_A": 2.73, "within_3.48_A": {"per_nm2": 17.0, "mean_A": 2.93}}}, "atoms_at_the_interface": {"lower MoSi2": {"Si": {"atoms": 8, "mean_bader_charge_e": -0.22}, "Mo": {"atoms": 4, "mean_bader_charge_e": 0.09}}, "Mo": {"Mo": {"atoms": 10, "mean_bader_charge_e": 0.11}}}}, "Mo | upper MoSi2": {"spacing_of_the_two_first_layers_A": 2.31, "their_ranges_of_heights_A": [0.18, 0.18], "pairs_of_the_two_materials": {"Mo-Si": {"shortest_A": 2.59, "within_3.07_A": {"per_nm2": 28.3, "mean_A": 2.74}}, "Mo-Mo": {"shortest_A": 2.73, "within_3.48_A": {"per_nm2": 17.0, "mean_A": 2.93}}}, "atoms_at_the_interface": {"Mo": {"Mo": {"atoms": 10, "mean_bader_charge_e": 0.11}}, "upper MoSi2": {"Mo": {"atoms": 4, "mean_bader_charge_e": 0.09}, "Si": {"atoms": 8, "mean_bader_charge_e": -0.22}}}}, "the leads' deeper relaxed planes": {"lower MoSi2": {"Si": {"atoms": 16, "mean_bader_charge_e": -0.08}, "Mo": {"atoms": 8, "mean_bader_charge_e": 0.18}}, "upper MoSi2": {"Mo": {"atoms": 8, "mean_bader_charge_e": 0.18}, "Si": {"atoms": 16, "mean_bader_charge_e": -0.08}}}, "net_bader_charge_e_per_nm2": {"lower MoSi2": -1.7, "Mo": 3.4, "upper MoSi2": -1.7}}, "notes": ["In r²SCAN, PBEsol and LAK: a crystal has few channels. "], "structure": {"about": "The relaxed slab. Its first 24 atoms and its next 24 are perfect crystal, which the lower and the upper lead continue.", "cell_A": [[4.4969, 0.0, 0.0], [-0.0284, 15.7, 0.0], [0.0, 0.0, 43.0]], "atoms_A": [["Si", 2.244, 9.167, 8.765], ["Si", -0.011, 13.092, 8.765], ["Si", 2.258, 1.317, 8.765], ["Si", 0.003, 5.242, 8.765], ["Si", 4.466, 10.458, 8.765], ["Si", 2.21, 14.383, 8.765], ["Si", 4.48, 2.608, 8.765], ["Si", 2.224, 6.533, 8.765], ["Mo", -0.014, 7.85, 8.765], ["Mo", 2.227, 11.775, 8.765], ["Mo", 0.0, 0.0, 8.765], ["Mo", 2.241, 3.925, 8.765], ["Si", 1.117, 11.129, 6.5], ["Si", 3.358, 15.054, 6.5], ["Si", 1.131, 3.279, 6.5], ["Si", 3.372, 7.204, 6.5], ["Si", 3.338, 12.421, 6.5], ["Si", 1.111, 0.646, 6.5], ["Si", 3.352, 4.571, 6.5], ["Si", 1.096, 8.496, 6.5], ["Mo", 3.355, 9.813, 6.5], ["Mo", 1.099, 13.738, 6.5], ["Mo", 3.369, 1.962, 6.5], ["Mo", 1.114, 5.888, 6.5], ["Mo", -0.022, 11.787, 33.627], ["Mo", 2.248, 0.012, 33.627], ["Mo", -0.008, 3.937, 33.627], ["Mo", 2.234, 7.862, 33.627], ["Si", 4.458, 14.395, 33.627], ["Si", 2.231, 2.62, 33.627], ["Si", 4.472, 6.545, 33.627], ["Si", 2.217, 10.47, 33.627], ["Si", 2.237, 13.103, 33.627], ["Si", 0.009, 1.328, 33.627], ["Si", 2.251, 5.253, 33.627], ["Si", -0.005, 9.178, 33.627], ["Mo", 1.106, 9.824, 35.892], ["Mo", 3.347, 13.749, 35.892], ["Mo", 1.12, 1.974, 35.892], ["Mo", 3.361, 5.899, 35.892], ["Si", 1.089, 12.433, 35.892], ["Si", 3.358, 0.658, 35.892], ["Si", 1.103, 4.583, 35.892], ["Si", 3.344, 8.508, 35.892], ["Si", 3.364, 11.141, 35.892], ["Si", 1.109, 15.066, 35.892], ["Si", 3.379, 3.291, 35.892], ["Si", 1.123, 7.216, 35.892], ["Si", 1.02, 3.271, 15.658], ["Si", 3.313, 7.22, 15.539], ["Si", 1.226, 11.109, 15.653], ["Si", 3.405, 15.02, 15.549], ["Si", 3.242, 4.591, 15.655], ["Si", 1.156, 8.48, 15.539], ["Si", 3.449, 12.429, 15.657], ["Si", 1.065, 0.68, 15.549], ["Mo", 3.294, 1.97, 15.48], ["Mo", 1.04, 5.919, 15.484], ["Mo", 3.429, 9.782, 15.484], ["Mo", 1.175, 13.73, 15.479], ["Si", 4.463, 5.233, 13.303], ["Si", 2.257, 9.17, 13.288], ["Si", 0.005, 13.085, 13.311], ["Si", 2.231, 1.318, 13.29], ["Si", 2.212, 6.53, 13.288], ["Si", 0.006, 10.468, 13.303], ["Si", 2.238, 14.383, 13.29], ["Si", 4.464, 2.616, 13.312], ["Mo", 2.216, 3.929, 13.292], ["Mo", -0.014, 7.85, 13.27], ["Mo", 2.253, 11.772, 13.291], ["Mo", 0.0, 0.0, 13.28], ["Si", 3.365, 7.201, 11.031], ["Si", 1.125, 11.128, 11.042], ["Si", 3.357, 15.05, 11.029], ["Si", 1.118, 3.28, 11.04], ["Si", 1.104, 8.499, 11.031], ["Si", 3.351, 12.42, 11.039], ["Si", 1.112, 0.65, 11.029], ["Si", 3.344, 4.572, 11.043], ["Mo", 1.104, 5.886, 11.014], ["Mo", 3.365, 9.814, 11.013], ["Mo", 1.105, 13.738, 11.018], ["Mo", 3.364, 1.962, 11.018], ["Mo", 2.11, 12.543, 17.92], ["Mo", 4.353, 11.02, 17.908], ["Mo", 2.154, 9.423, 17.876], ["Mo", -0.013, 7.849, 17.785], ["Mo", 2.317, 6.274, 17.876], ["Mo", 0.118, 4.678, 17.908], ["Mo", 2.361, 3.155, 17.921], ["Mo", 0.058, 1.57, 17.885], ["Mo", 2.249, -0.001, 17.747], ["Mo", 4.413, 14.128, 17.884], ["Mo", 2.157, 14.132, 20.086], ["Mo", 4.389, 12.568, 20.104], ["Mo", 2.137, 10.978, 20.101], ["Mo", 4.406, 9.424, 20.085], ["Mo", 2.236, 7.849, 20.075], ["Mo", 0.066, 6.273, 20.085], ["Mo", 2.334, 4.72, 20.102], ["Mo", 0.082, 3.129, 20.105], ["Mo", 2.313, 1.566, 20.086], ["Mo", 0.001, -0.001, 20.071], ["Mo", 2.249, -0.002, 22.321], ["Mo", 4.405, 14.131, 22.307], ["Mo", 2.14, 12.568, 22.287], ["Mo", 4.386, 10.978, 22.289], ["Mo", 2.157, 9.424, 22.305], ["Mo", -0.013, 7.849, 22.317], ["Mo", 2.314, 6.273, 22.307], ["Mo", 0.085, 4.72, 22.291], ["Mo", 2.33, 3.129, 22.287], ["Mo", 0.065, 1.566, 22.305], ["Mo", 2.305, 1.569, 24.505], ["Mo", -0.001, 0.0, 24.645], ["Mo", 2.163, 14.127, 24.509], ["Mo", 4.357, 12.543, 24.474], ["Mo", 2.105, 11.02, 24.48], ["Mo", 4.402, 9.422, 24.514], ["Mo", 2.236, 7.851, 24.607], ["Mo", 0.068, 6.273, 24.517], ["Mo", 2.368, 4.678, 24.488], ["Mo", 0.111, 3.155, 24.469], ["Mo", 1.047, 1.981, 26.91], ["Mo", 3.288, 5.931, 26.91], ["Mo", 1.179, 9.794, 26.906], ["Mo", 3.425, 13.741, 26.914], ["Si", 0.992, 4.604, 26.738], ["Si", 3.402, 8.492, 26.853], ["Si", 1.202, 12.44, 26.735], ["Si", 3.315, 0.691, 26.843], ["Si", 3.27, 3.281, 26.735], ["Si", 1.062, 7.232, 26.852], ["Si", 3.473, 11.122, 26.738], ["Si", 1.158, 15.03, 26.842], ["Mo", 2.249, 0.012, 29.112], ["Mo", 4.464, 3.94, 29.1], ["Mo", 2.233, 7.862, 29.122], ["Mo", 0.005, 11.783, 29.101], ["Si", 2.215, 2.627, 29.08], ["Si", 4.46, 6.542, 29.104], ["Si", 2.253, 10.479, 29.089], ["Si", -0.01, 14.394, 29.103], ["Si", 4.48, 1.329, 29.102], ["Si", 2.214, 5.245, 29.089], ["Si", 0.008, 9.182, 29.104], ["Si", 2.254, 13.096, 29.081], ["Mo", 3.353, 13.75, 31.374], ["Mo", 1.115, 1.974, 31.374], ["Mo", 3.352, 5.898, 31.379], ["Mo", 1.116, 9.825, 31.379], ["Si", 3.36, 0.661, 31.363], ["Si", 1.095, 4.584, 31.35], ["Si", 3.351, 8.511, 31.361], ["Si", 1.102, 12.432, 31.353], ["Si", 1.108, 15.062, 31.363], ["Si", 3.366, 3.291, 31.353], ["Si", 1.116, 7.213, 31.361], ["Si", 3.373, 11.139, 31.35]]}, "run_times": ["r²SCAN relaxation of a bulk crystal, in our DFT code (3 atoms): 11 s on 16 vCPUs (AMD EPYC).", "r²SCAN relaxation of a bulk crystal, in our DFT code (1 atoms): 4 s on 8 vCPUs (AMD EPYC).", "r²SCAN relaxation of the bulk crystals on their common plane lattice, in our DFT code (3 atoms): 57 s on 16 vCPUs (AMD EPYC).", "search for the stack's forms with the learned potentials PET-MAD-XS and PET-MAD, 2 runs (160 atoms): 468 to 1,009 s each on 16 vCPUs (Intel Xeon).", "r²SCAN relaxation of the stack, in our DFT code, 3 runs (160 atoms): 34 to 38 s each on one H100.", "r²SCAN single point, in our DFT code, 2 runs (160 atoms): 63 to 66 s each on one H100.", "r²SCAN relaxation of one of the parted halves, in our DFT code, 2 runs (60 to 100 atoms): 44 to 214 s each on 16 vCPUs (AMD EPYC, AMD EPYC 9R45).", "r²SCAN single point, in our DFT code, 2 runs (60 to 100 atoms): 804 to 1,779 s each on 16 vCPUs (Intel Xeon 6975P-C).", "PBEsol relaxation of a bulk crystal, in our DFT code (3 atoms): 13 s on 16 vCPUs (AMD EPYC).", "PBEsol single point, in our DFT code, 2 runs (60 to 100 atoms): 216 to 388 s each on 16 vCPUs (AMD EPYC).", "RPBE relaxation of a bulk crystal, in our DFT code (3 atoms): 14 s on 16 vCPUs (AMD EPYC).", "RPBE single point, in our DFT code, 2 runs (60 to 100 atoms): 226 to 1,762 s each on 16 vCPUs (AMD EPYC, Intel Xeon).", "PBEsol single point, in our DFT code (160 atoms): 1,118 s on 32 vCPUs (Intel Xeon).", "RPBE single point, in our DFT code (160 atoms): 1,089 s on 32 vCPUs (AMD EPYC 9755).", "r²SCAN transmission in our DFT code, 3 runs (280 atoms): 108 to 2,441 s each on one H100.", "PBEsol transmission in our DFT code (280 atoms): 94 s on one H100.", "LAK transmission in our DFT code, 2 runs (280 atoms): 172 to 4,643 s each on one H100."]}